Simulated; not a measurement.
{"formula": "CaWO4", "space_group": "I4_1/a", "property": "the gap in a hybrid that is tuned to an exact condition in this crystal", "method": {"name": "an optimally tuned hybrid, starting from the crystal as relaxed in r²SCAN", "program": "Our DFT code; Quantum ESPRESSO 7.5 and the patched development version 8.0dev_s227 for the tuning; Wannier90 4.0.3", "run_in": "an optimally tuned hybrid with spin–orbit coupling", "in_general": "It is a PBE-based variant of Wing et al.'s hybrid (arXiv:2012.03278). Exact exchange has a share 1/ε∞ at long range. At short range it is tuned until removing an electron from a valence Wannier function costs its level's depth. Elements beyond Ni bring spin–orbit coupling. On 16 simple solids' measured cells, ours missed measured gaps by 0.13 eV on average, 0.4 at worst, allowing for omitted zero-point motion. Quantum ESPRESSO gives the energies, Wannier90 the function, pydefect the images' term and our DFT code the bands. Our own scripts find the share and the function's level and spread, and take spin–orbit coupling and off-mesh edges from a simpler hybrid.", "caveats": ["With r²SCAN's permittivity in place of a hybrid's, this version's gaps lay 0.1 eV under the published method's on average in 16 solids, and 0.3 eV under at most."]}, "notes": ["The crystal as relaxed in r²SCAN was calculated, with no atom moved, in a hybrid based on PBE whose share of exact exchange changes smoothly with the distance between electrons, from one value to another, and is half-way at 1.3 Å. That distance, set by a range parameter of 0.2 per bohr, is held fixed. Quantum ESPRESSO and Wannier90 tuned the share, and our DFT code gave the bands.", "The share at short range was tuned on a Wannier function of the topmost isolated valence bands (12 per formula unit), the one whose mean level was highest in a first trial. Its centre is at O, and its spread is 1.07 Å².", "None of the solids behind this hybrid's stated error has an element beyond Ba, so its error here may be larger.", "This is the gap of a rigid lattice. Zero-point motion narrows MgO's by 0.5 eV and LiF's by 1.2 (Miglio et al., arXiv:2011.12765; Engel et al., arXiv:2205.04265)."], "structure": {"origin_choice": 2, "cell": {"a": 5.241, "c": 11.345}, "sites": [["Ca", "4a", 0, 0.25, 0.125], ["W", "4b", 0, 0.25, 0.625], ["O", "16f", 0.1539, 0.0086, 0.7109]], "relaxed_in": "r²SCAN", "starting_structure": "a measured one from the Crystallography Open Database"}, "values": {"band_gap_by_the_optimally_tuned_hybrid_in_eV": 6.57, "excess_of_the_least_direct_gap_over_the_band_gap_by_the_optimally_tuned_hybrid_in_eV": 0, "tuned_share_of_exact_exchange_at_short_range_in_%": 24.8, "spread_of_the_Wannier_function_that_it's_tuned_on_in_Å²": 1.07}, "notes_on_the_results": {"notes": ["At long range the share is 27.7%, the inverse of the electronic permittivity, which by perturbation theory in r²SCAN is 3.61, the mean of the principal values 3.59, 3.59 and 3.63.", "In exact theory, taking an electron out of the highest filled level costs just that level's depth. A solid's bands are too spread out to show whether a hybrid obeys this, so it is asked of the function. In a cell of 60 atoms, with 0.63 eV added for the hole's periodic images, taking the electron out cost 0.03 eV more than the depth at a share of 24%, and 0.26 eV less than the depth at a share of 31%. A straight line through those gives the tuned share, 24.8%. An error of a tenth in the images' term would move that by 1.5 points.", "Band gap in the tuned hybrid, with spin–orbit coupling: 6.57 eV, direct, at Γ. Without the coupling the band gap is 6.61 eV."]}, "run_times": {"this_calculation": ["Our DFT code, r²SCAN DFPT permittivity and Born charges with their ground state (12 atoms, 75 k-points): 33 s on 16 vCPUs (Intel Xeon).", "pydefect, image-charge correction: 3 s on 4 vCPUs (AMD EPYC).", "Our DFT code, PBE-based global hybrid single point with band energies (12 atoms, 32 k-points, bands at 3 k-points): 18 s on 16 vCPUs (AMD EPYC).", "Our DFT code, range-separated hybrid single point (12 atoms, 32 k-points): 12 s on 16 vCPUs (Intel Xeon).", "Our DFT code, r²SCAN+SOC single point with band energies (12 atoms, 36 k-points, with a search for the band edges over many further k-points): 37 s on 16 vCPUs (Intel Xeon).", "Our DFT code, PBE-based global hybrid+SOC single point (12 atoms, 32 k-points): 82 s on 16 vCPUs (Intel Xeon)."]}}